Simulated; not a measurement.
{"formula": "Ba2RhSb", "space_group": "Amm2", "property": "band gap", "method": {"name": "HSE06, without phonons or spin–orbit coupling, but for the values that name the coupling", "program": "dft", "known_error": "In our tests HSE06 closed several narrow gaps, of up to 0.3 eV, and an optical one of 0.75 eV. A zero can also be false where the real crystal has a lower symmetry."}, "values": {"band_gap_eV": 0.0, "band_gap_with_spin_orbit_eV": 0.0}, "structure": {"cell": {"a": 4.823, "b": 5.018, "c": 11.06}, "sites": [["Ba", "2a", 0, 0, 0], ["Ba", "2b", 0.5, 0, 0.294], ["Rh", "2a", 0, 0, 0.6997], ["Sb", "2b", 0.5, 0, 0.6009]], "relaxed_in": "r²SCAN+rVV10", "starting_structure": "a calculated one from the Alexandria database"}, "ground_state": {"method": "r²SCAN+rVV10", "program": "dft", "energy_above_hull_meV_per_atom": 146, "band_gap_eV": 0.0, "band_gap_with_spin_orbit_eV": 0.0, "magnetic_order": "none"}, "notes_on_the_results": {"notes": ["The valence and conduction bands overlap, by at least 0.50 eV.", "When HSE06 is made self-consistent with spin–orbit coupling, any gap is still under 0.05 eV."]}, "run_times": {"this_property": ["HSE06 single point with band energies (4 atoms, 162 k-points, bands at 11 k-points): 20 s on 16 vCPUs (AMD EPYC).", "HSE06+SOC single point with band energies (4 atoms, 162 k-points, bands at 4 k-points): 2.2 min on 16 vCPUs (AMD EPYC).", "Together these used 41 vCPU-minutes."]}}